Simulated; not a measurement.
{"formula": "PdTeO3", "space_group": "P2_1/m", "property": "refractive index and optical absorption", "method": {"name": "r²SCAN+rVV10 by independent particles, moved to HSE06's gap, without excitons, local fields, phonons or spin–orbit coupling", "program": "dft", "known_error": "In our tests on 54 crystals with direct gaps over 1.2 eV, it missed the refractive index measured below the gap by 3% on average, while Abbe numbers were about a quarter too high, and absorption near the edge was often only half the measured."}, "notes": ["The onsets share the error of HSE06's gap. We have no test on such crystals, and in our tests on nine compounds of Pd, Pt or Ir without moments, none an oxide, fluoride or chloride, HSE06 missed the measured gap by 0.3 eV on average, either way."], "caution": "Some of these results are doubtful; see the notes after them.", "values": {"refractive_index_at_long_wavelengths": 2.3, "electronic_permittivity": 5.27, "refractive_index_at_589_nm": 2.43, "refractive_index_at_589_nm_by_polarisation": {"at 19° from a": 2.33, "at 32° from c": 2.42, "along b": 2.52}, "birefringence_at_long_wavelengths": 0.145, "birefringence_at_589_nm": 0.191, "abbe_number": null, "onset_of_direct_absorption_at_1_per_μm_eV": 2.82, "onset_above_band_gap_eV": 0.76, "onset_of_direct_absorption_at_10_per_μm_eV": 3.38, "direct_absorption_at_589_nm_per_μm": 0, "efficiency_of_an_ideal_solar_cell_0.5_μm_thick_by_direct_absorption_percent": 6.2}, "structure": {"cell": {"a": 3.885, "b": 6.245, "c": 6.396, "beta": 102.86}, "sites": [["Pd", "2a", 0, 0, 0], ["Te", "2e", 0.3561, 0.25, 0.6421], ["O", "2e", 0.2891, 0.25, 0.937], ["O", "4f", 0.3132, 0.5241, 0.2965]], "relaxed_in": "r²SCAN+rVV10", "starting_structure": "a calculated one from the Alexandria database"}, "ground_state": {"method": "r²SCAN+rVV10", "program": "dft", "energy_above_hull_meV_per_atom": 70, "magnetic_order": "none"}, "notes_on_the_results": {"notes": ["Every transition is moved up by 1.36 eV, which makes the least direct gap 2.47 eV, as in HSE06. The band gap in HSE06 is 2.05 eV, and without phonons nothing is absorbed between the two.", "The transition across r²SCAN+rVV10's least direct gap, at Γ, is forbidden or nearly so: its Kane energy 2|p|²/m is under 0.01 eV. The first transition at that point whose mean Kane energy is 1 eV or more lies 2.18 eV higher.", "Direct absorption that is under 1 per μm, but can still matter in a thick piece, begins at the least direct gap of 2.47 eV.", "Some polarisation reaches 1 per μm at 2.69 eV, and at 3.02 eV all of them do, a spread of 0.33 eV. The first polarisation lies at 32° from c and the last at 29° from a, 80° apart.", "Up to 9 eV, the mean ε₂, smoothed by 0.1 eV, has peaks of 3.7 at 4.0 eV, 8.1 at 5.9 eV and 5.5 at 7.0 eV.", "The mean index rises by 0.1380 from 656 to 486 nm, for an Abbe number of 10.3, which doesn't count, since the crystal absorbs at or near those wavelengths.", "Sunlight (AM1.5G) offers 13.4 mA/cm² above the band gap of 2.05 eV, of which a film 500 nm thick on a mirror, with no reflection at its front, absorbs 3.9 by direct transitions. With only the radiative loss of a perfect absorber with that gap, a film's efficiency would be 6.2%. With so indirect a gap a real film also absorbs with a phonon's help, as silicon does, and could be far more efficient. That is as uncertain as the absorption near the edge.", "The shift exceeds the gap that it corrects, so the strength of the absorption near the edge is uncertain. Local fields would lower the index and the absorption most for light polarised perpendicular to its layers. In our tests on four layered semiconductors, that index less the one within the layers was 0.2 to 0.6 too high, so a large birefringence may be half the real one, and a small one many times too small or of the wrong sign. If p, d or f levels of Te form a band edge, spin–orbit coupling mixes them, which can brighten a weak or forbidden transition, though not one that parity forbids, and can shrink the spread between polarisations.", "The remaining notes are on the crystal's structure and ground state.", "Learned potentials relaxed some other structures of this formula and put them higher, and DFT didn't calculate them, so one may still be lower.", "In our tests on compounds of Rh, Ir, Pd, Pt or Au with oxygen or a halogen, so narrow a gap in r²SCAN+rVV10 was typically 45 to 65% narrower than HSE06's, which may itself be too wide."]}, "run_times": {"this_property": ["HSE06 single point with band energies (10 atoms, 112 k-points, bands at 2 k-points): 27 s on 16 vCPUs (AMD EPYC).", "r²SCAN+rVV10 single point with independent-particle optics, 2 runs (10 atoms, 216 k-points): 26 s (1 k-point for the optics, 24 empty bands) and 4.4 min (43 empty bands, k·p interpolation between the k-points) on 4 vCPUs (AMD EPYC).", "Together these used 26 vCPU-minutes."]}}